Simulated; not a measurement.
{"formula": "ZrGeTeSe3", "space_group": "Cmc2_1", "property": "refractive index and optical absorption", "method": {"name": "r²SCAN+rVV10 by independent particles, moved to HSE06's gap, without excitons, local fields, phonons or spin–orbit coupling", "program": "dft", "known_error": "In our tests on 54 crystals with direct gaps over 1.2 eV, it missed the refractive index measured below the gap by 3% on average, while Abbe numbers were about a quarter too high, and absorption near the edge was often only half the measured."}, "notes": ["Local fields would lower the index and the absorption most for light polarised perpendicular to its layers. In our tests on four layered semiconductors, that index less the one within the layers was 0.2 to 0.6 too high, so a large birefringence may be half the real one, and a small one many times too small or of the wrong sign. If p, d or f levels of Te form a band edge, spin–orbit coupling mixes them, which can brighten a weak or forbidden transition, though not one that parity forbids, and can shrink the spread between polarisations.", "Coordinates of k are in the reciprocal axes of the conventional cell.", "The remaining notes are on the crystal's structure and ground state.", "Without spin–orbit coupling, a narrow gap in r²SCAN+rVV10 of a compound of Sb, Te, Hg or Tl can be too wide as well as too narrow.", "With spin–orbit coupling a gap in r²SCAN+rVV10 is usually too narrow, so it needn't be nearer the real one than the gap without."], "caution": "Some of these results are doubtful; see the notes after them.", "structure": {"cell": {"a": 3.798, "b": 15.056, "c": 10.864}, "sites": [["Zr", "4a", 0, 0.153, 0], ["Ge", "4a", 0, 0.2762, 0.1999], ["Te", "4a", 0, 0.2068, 0.4258], ["Se", "4a", 0, 0.1201, 0.7392], ["Se", "4a", 0, 0.4048, 0.6669], ["Se", "4a", 0, 0.4771, 0.4744]], "relaxed_in": "r²SCAN+rVV10", "starting_structure": "a calculated one from the Open Quantum Materials Database"}, "values": {"refractive_index_at_long_wavelengths": 3.33, "electronic_permittivity": 11.1, "refractive_index_at_589_nm": 3.3, "refractive_index_at_589_nm_by_polarisation": {"along a": 2.71, "along b": 3.33, "along c": 3.79}, "birefringence_at_long_wavelengths": 0.499, "birefringence_at_589_nm": 1.078, "abbe_number": null, "onset_of_direct_absorption_at_1_per_μm_eV": 1.21, "onset_above_band_gap_eV": 0.26, "onset_of_direct_absorption_at_10_per_μm_eV": 1.56, "direct_absorption_at_589_nm_per_μm": 14, "efficiency_of_an_ideal_solar_cell_0.5_μm_thick_by_direct_absorption_percent": 24.0}, "ground_state": {"method": "r²SCAN+rVV10", "program": "dft", "energy_above_hull_meV_per_atom": 71, "magnetic_order": "none"}, "notes_on_the_results": {"notes": ["Every transition is moved up by 0.37 eV, which makes the least direct gap 1.02 eV, as in HSE06. The band gap in HSE06 is 0.94 eV, and without phonons nothing is absorbed between the two.", "The transition across r²SCAN+rVV10's least direct gap, at the zone-boundary point k = (0, 1, 0), is forbidden or nearly so: its Kane energy 2|p|²/m is under 0.01 eV. The first transition at that point whose mean Kane energy is 1 eV or more lies 0.80 eV higher.", "Some polarisation reaches 1 per μm at 1.19 eV, and at 1.49 eV all of them do, a spread of 0.30 eV. By axis, it is first reached at 1.19 eV along a, 1.49 eV along b and 1.26 eV along c.", "Up to 8 eV, the mean ε₂, smoothed by 0.1 eV, has peaks of 5.6 at 1.7 eV and 13 at 5.5 eV.", "Light of 589 nm lies above the direct gap, so the index there is the real part of a complex one, which we haven't tested and which can change fast with the wavelength. The mean index rises by 0.0917 from 656 to 486 nm, for an Abbe number of 25.1, which doesn't count, since the crystal absorbs at or near those wavelengths.", "Sunlight (AM1.5G) offers 51.3 mA/cm² above the band gap of 0.94 eV, of which a film 500 nm thick on a mirror, with no reflection at its front, absorbs 40.2 by direct transitions. With only the radiative loss of a perfect absorber with that gap, a film's efficiency would be 24.0%.", "Spin–orbit coupling, which is left out, narrows the least direct gap by 0.10 eV, and may move the onsets by as much.", "The onsets share the error of HSE06's gap. In our tests on 27 semiconductors to which it gave under 1 eV, HSE06 missed the measured gap by 0.2 eV on average."]}, "run_times": {"this_property": ["HSE06 single point with band energies (12 atoms, 81 k-points, bands at 7 k-points): 82 s on 16 vCPUs (Intel Xeon).", "r²SCAN+rVV10 single point with independent-particle optics (12 atoms, 120 k-points, 60-point k-mesh for the optics, 157 bands, k·p interpolation between the k-points): 4.1 min on 4 vCPUs (Intel Xeon).", "r²SCAN+rVV10 single point with independent-particle optics (12 atoms, 120 k-points, 1 k-point for the optics, 29 empty bands): 2.7 min on 4 vCPUs (Intel Xeon).", "Together these used 49 vCPU-minutes."]}}